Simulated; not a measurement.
{"formula": "DyZnPO", "space_group": "R-3m", "property": "refractive index and optical absorption", "method": {"name": "r²SCAN by independent particles, moved to HSE06's gap, without excitons, local fields, phonons or spin–orbit coupling", "program": "our DFT code"}, "notes": ["The 4f electrons of Dy are held in the core, so every transition from or to them is missing, and the real crystal can absorb light below these onsets.", "The onsets share the error of HSE06's gap. In our tests on six semiconductors with 4f electrons in the core, HSE06's gap was narrower than the measured one, mostly an edge of absorption, by 0.35 eV on average and by up to 0.6.", "The remaining notes are on the crystal's structure and ground state.", "Dy is calculated as trivalent, with its 4f electrons held in the core, so their moment and levels are left out. Its PAW file is pslibrary's, regenerated with an added f projector that was set by agreement with VASP.", "The gap in r²SCAN is typically 20 to 30% too narrow, by our tests."], "caution": "Some of these results are doubtful; see the notes after them.", "structure": {"cell": {"a": 3.869, "c": 30.236}, "sites": [["Dy", "6c", 0, 0, 0.1203], ["Zn", "6c", 0, 0, 0.3037], ["P", "6c", 0, 0, 0.3879], ["O", "6c", 0, 0, 0.1945]], "relaxed_in": "r²SCAN", "starting_structure": "a calculated one from the Materials Project"}, "values": {"refractive_index_at_long_wavelengths": 2.77, "electronic_permittivity": 7.65, "refractive_index_at_589_nm": 2.99, "refractive_index_at_589_nm_by_polarisation": {"across c": 2.99, "along c": 3.01}, "birefringence_at_long_wavelengths": 0.03, "birefringence_at_589_nm": 0.017, "abbe_number": null, "onset_of_direct_absorption_at_1_per_μm_eV": 2.73, "onset_above_band_gap_eV": 0.76, "onset_of_direct_absorption_at_10_per_μm_eV": 3.39, "direct_absorption_at_589_nm_per_μm": 0.057, "efficiency_of_an_ideal_solar_cell_0.5_μm_thick_by_direct_absorption_percent": 8.5}, "ground_state": {"method": "r²SCAN", "program": "our DFT code", "energy_above_hull_meV_per_atom": 0, "magnetic_order_without_4f_moments": "none"}, "notes_on_the_results": {"notes": ["Every transition is moved up by 0.45 eV, which makes the least direct gap 2.03 eV, as in HSE06. The band gap in HSE06 is 1.97 eV, and without phonons nothing is absorbed between the two.", "The transition across r²SCAN's least direct gap, at Γ, is weak: its Kane energy 2|p|²/m is 0.06 eV, as a mean over polarisations (0.09 across c and 0.00 along c). That is summed over the 2 transitions within about 0.03 eV of the lowest. The first transition at that point whose mean Kane energy is 1 eV or more lies 0.98 eV higher.", "Direct absorption that is under 1 per μm, but can still matter in a thick piece, begins at the least direct gap of 2.03 eV.", "Some polarisation reaches 1 per μm at 2.67 eV, and at 2.95 eV all of them do, a spread of 0.28 eV. By axis, it is first reached at 2.67 eV across c and 2.95 eV along c.", "Up to 9 eV, the mean ε₂, smoothed, has peaks of 15 at 4.9 eV and 14 at 5.9 eV.", "Light of 589 nm lies above the direct gap, so the index there is the real part of a complex one, which we haven't tested and which can change fast with the wavelength. The mean index rises by 0.2063 from 656 to 486 nm, for an Abbe number of 9.7, which doesn't count, since the crystal absorbs at or near those wavelengths.", "Sunlight (AM1.5G) offers 15.2 mA/cm² above the band gap of 1.97 eV, of which a film 500 nm thick on a mirror, with no reflection at its front, absorbs 5.6 by direct transitions. With only the radiative loss of a perfect absorber with that gap, a film's efficiency would be 8.5%.", "The remaining notes are on the crystal's structure and ground state.", "Learned potentials relaxed some other structures of this formula and put them higher, and DFT didn't calculate them, so one may still be lower."], "on_the_method": {"known_error": "We have no test with 4f electrons held in the core, and in our tests on 54 other crystals with direct gaps over 1.2 eV, it missed the refractive index measured below the gap by 3% on average."}}, "run_times": {"this_property": ["Our DFT code, HSE06 single point with band energies (8 atoms, 100 k-points, bands at 3 k-points): 48 s on 16 vCPUs (AMD EPYC).", "Our DFT code, r²SCAN single point with independent-particle optics, 2 runs (8 atoms, 147 k-points): 9 s (1 k-point for the optics, 23 empty bands) and 3.5 min (38 empty bands) on 4 vCPUs (AMD EPYC).", "Together these used 27 vCPU-minutes."]}}